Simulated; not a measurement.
{"series": "The I2 stacking fault on (0 0 0 1) in wurtzite AlN, by normal strain", "what_changes": "the normal strain", "about": "These values are gathered from the members' own records, and the series may have further members that aren't given here. A pair of members is compared in the methods that have both. The methods disagree on it if two put it in opposite orders, each by more than any stated margin, and it's otherwise too close to tell if one is within that margin. Signs are counted likewise. A percentage is null where the mean size is within the margin. Agreement between methods doesn't show that they're right.", "quantities": [{"quantity": "the fault's energy, in mJ/m²", "methods_and_checks": [{"for": ["−3% of normal strain", "+3% of normal strain"], "about": "r²SCAN relaxed a member in the DFT code, with plane waves and PAW, and any other functional is a single point on that structure, scaled to its own volume but for HSE06 and TASK. The strain lies along the normal, with the plane's lattice held. Every functional's energy is at r²SCAN's constant normal stress, and counts the work done against that, which is most of the strain's effect, so their agreement on it says little. Against measured intrinsic, I2 and single Shockley faults in 20 semiconductors, the median error was 10% (6 mJ/m²) in r²SCAN, 11% in HSE06, 18% in PBEsol and 29% in LDA. r²SCAN missed by a factor of 1.7 to 4.6 in ZnO, where it was low, and in GaN, InN, BeO, ZnS and ZnSe, where it was high. Other stackings' energies weren't checked. The effect of strain or of carriers hasn't been checked against measurements."}, {"for": ["none"], "about": "r²SCAN relaxed a member in the DFT code, with plane waves and PAW, and any other functional is a single point on that structure, scaled to its own volume but for HSE06 and TASK. Against measured intrinsic, I2 and single Shockley faults in 20 semiconductors, the median error was 10% (6 mJ/m²) in r²SCAN, 11% in HSE06, 18% in PBEsol and 29% in LDA. r²SCAN missed by a factor of 1.7 to 4.6 in ZnO, where it was low, and in GaN, InN, BeO, ZnS and ZnSe, where it was high. Other stackings' energies weren't checked."}], "members": [{"member": "−3% of normal strain", "r2SCAN": 316.0, "HSE06": 344.0, "PBEsol": 305.0, "LDA": 310.0}, {"member": "none", "r2SCAN": 213.0, "HSE06": 233.0, "PBEsol": 196.0, "LDA": 202.0}, {"member": "+3% of normal strain", "r2SCAN": 147.0, "HSE06": 163.0, "PBEsol": 130.0, "LDA": 136.0}], "agreement": {"margin": 2.0, "all methods": {"on_each_member's_sign": {"agree": 3, "disagree": 0}, "on_each_pair's_order": {"agree": 3, "disagree": 0}}, "HSE06 against r2SCAN": {"on_each_member's_sign": {"agree": 3, "disagree": 0}, "on_each_pair's_order": {"agree": 3, "disagree": 0}, "mean_difference": 21.3, "mean_absolute_difference_as_percent_of_the_mean_size": 9.5, "mean_absolute_difference_in_changes_between_members_as_percent_of_their_mean_size": 7.1}, "PBEsol against r2SCAN": {"on_each_member's_sign": {"agree": 3, "disagree": 0}, "on_each_pair's_order": {"agree": 3, "disagree": 0}, "mean_difference": -15.0, "mean_absolute_difference_as_percent_of_the_mean_size": 6.7, "mean_absolute_difference_in_changes_between_members_as_percent_of_their_mean_size": 3.6}, "LDA against r2SCAN": {"on_each_member's_sign": {"agree": 3, "disagree": 0}, "on_each_pair's_order": {"agree": 3, "disagree": 0}, "mean_difference": -9.33, "mean_absolute_difference_as_percent_of_the_mean_size": 4.1, "mean_absolute_difference_in_changes_between_members_as_percent_of_their_mean_size": 3.0}}}, {"quantity": "the narrowing of the gap in the repeated cell, in eV", "methods_and_checks": [{"for": ["−3% of normal strain", "+3% of normal strain"], "about": "Repeating the fault confines an edge that it doesn't bind, which lessens a narrowing or makes it negative. A lone fault has no such part. r²SCAN relaxed a member in the DFT code, with plane waves and PAW, and any other functional is a single point on that structure, scaled to its own volume but for HSE06 and TASK. Against 12 measured falls of an exciton's energy at stacking faults, HSE06's narrowing had a median error of 23% (0.03 eV). It was within 15% for six of seven faults in 4H-SiC and 78% too large for the (4,1) fault, and 31 to 52% too small in GaN, ZnO and GaAs. Other boundaries' levels weren't checked. Cells half as long again moved five narrowings by 0.02 eV (14%) on average, and more than doubled 3C-SiC's, which is polar. The effect of strain or of carriers hasn't been checked against measurements."}, {"for": ["none"], "about": "Repeating the fault confines an edge that it doesn't bind, which lessens a narrowing or makes it negative. A lone fault has no such part. r²SCAN relaxed a member in the DFT code, with plane waves and PAW, and any other functional is a single point on that structure, scaled to its own volume but for HSE06 and TASK. Against 12 measured falls of an exciton's energy at stacking faults, HSE06's narrowing had a median error of 23% (0.03 eV). It was within 15% for six of seven faults in 4H-SiC and 78% too large for the (4,1) fault, and 31 to 52% too small in GaN, ZnO and GaAs. Other boundaries' levels weren't checked. Cells half as long again moved five narrowings by 0.02 eV (14%) on average, and more than doubled 3C-SiC's, which is polar."}], "members": [{"member": "−3% of normal strain", "HSE06": 0.839, "r2SCAN": 0.765, "TASK": 1.015}, {"member": "none", "HSE06": 0.538, "r2SCAN": 0.471, "TASK": 0.71}, {"member": "+3% of normal strain", "HSE06": 0.345, "r2SCAN": 0.284, "TASK": 0.522}], "agreement": {"margin": 0.01, "all methods": {"on_each_member's_sign": {"agree": 3, "disagree": 0}, "on_each_pair's_order": {"agree": 3, "disagree": 0}}, "r2SCAN against HSE06": {"on_each_member's_sign": {"agree": 3, "disagree": 0}, "on_each_pair's_order": {"agree": 3, "disagree": 0}, "mean_difference": -0.0673, "mean_absolute_difference_as_percent_of_the_mean_size": 11.7, "mean_absolute_difference_in_changes_between_members_as_percent_of_their_mean_size": 2.6}, "TASK against HSE06": {"on_each_member's_sign": {"agree": 3, "disagree": 0}, "on_each_pair's_order": {"agree": 3, "disagree": 0}, "mean_difference": 0.175, "mean_absolute_difference_as_percent_of_the_mean_size": 30.5, "mean_absolute_difference_in_changes_between_members_as_percent_of_their_mean_size": 1.0}}}]}